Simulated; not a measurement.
{"formula": "LiTlPbF6", "space_group": "P312", "property": "orbital make-up of the electronic states", "method": {"name": "r²SCAN, with Löwdin's projections of the states", "program": "our DFT code", "known_error": "In our tests on 61 crystals, our DFT code and VASP agreed within 0.05 eV on a centre and 1 point on a share nine times in ten, but another choice of orbitals often changes a share by 10 to 60% of itself, and typically moves a centre by 0.1 eV, or by 0.3 for an early metal's d and 0.7 for a metal's p."}, "notes": ["Our DFT code projects the states on free atoms' orbitals, made orthogonal by Löwdin's method, and our own script averages over energy, so counts and shares are approximate.", "A shell's centre is the mean energy of the middle 80% of its filled states, over all its element's atoms, and its marks are the means around their 10% and 90% points. Its count includes its share of the bonds, so a formally empty shell has one too.", "What a shell has below the lowest energy that is counted, as in the 2s bands of N, O and F, is left out, so its count can be short.", "Energies are from the valence-band top, and states are counted down to −12 eV, or −17 for Tl 6s and Pb 6s. A shell may have gaps between its marks, so its centre is a mean and needn't be a level. Weight in a distant band can pull a mark far out, and the centre too.", "The shares of the highest filled and the lowest empty state are means over any states that are degenerate with them. Those within 0.3 eV can differ, since a flatter band nearby can outweigh that state.", "The rest of the states lies in shells that aren't named, such as most elements' outer s, or in no orbital, as between the atoms. Most metals' empty p shells aren't projected on, so their neighbours' counts and shares take in part of that weight.", "These states are calculated without spin–orbit coupling, which would split Pb 6p and Tl 6p.", "The remaining notes are on the crystal's structure and ground state.", "The gap of a halide in r²SCAN is typically 25 to 35% too narrow, by our tests."], "values": {"filled_shells": {"Tl 6s": {"electrons_per_atom": 0.6, "centre_eV": -5.6, "lower_mark_eV": -6.3, "upper_mark_eV": -4.9}, "Tl 6p": {"electrons_per_atom": 0.6, "centre_eV": -3.52, "lower_mark_eV": -4.2, "upper_mark_eV": -2.3}, "Pb 6s": {"electrons_per_atom": 1.9, "centre_eV": -4.3, "lower_mark_eV": -6.4, "upper_mark_eV": -0.3}, "Pb 6p": {"electrons_per_atom": 0.6, "centre_eV": -3.23, "lower_mark_eV": -4.2, "upper_mark_eV": -2.3}, "F 2p": {"electrons_per_atom": 5.6, "centre_eV": -2.62, "lower_mark_eV": -4.4, "upper_mark_eV": -1.6}}, "shares_within_0.3_eV_of_the_valence_band_top_percent": {"F 2p": 64, "Pb 6s": 32, "Tl 6p": 1, "the rest": 3}, "shares_within_0.3_eV_of_the_conduction_band_bottom_percent": {"Tl 6s": 44, "F 2p": 28, "Pb 6p": 13, "Pb 6s": 1, "the rest": 13}, "shares_of_the_highest_filled_state_percent": {"F 2p": 65, "Pb 6s": 32, "the rest": 2}, "shares_of_the_lowest_empty_state_percent": {"Tl 6s": 41, "F 2p": 26, "Pb 6p": 17, "the rest": 15}}, "structure": {"cell": {"a": 5.482, "c": 5.301}, "sites": [["Li", "1a", 0, 0, 0], ["Tl", "1c", "1/3", "2/3", 0], ["Pb", "1f", "2/3", "1/3", 0.5], ["F", "6l", 0.0168, 0.3164, 0.2187]], "relaxed_in": "r²SCAN", "starting_structure": "a calculated one from the Alexandria database"}, "ground_state": {"method": "r²SCAN", "program": "our DFT code", "energy_above_hull_meV_per_atom": 51, "magnetic_order": "none"}, "run_times": {"this_property": ["Our DFT code, r²SCAN single point with density of states (9 atoms, 180 k-points, 1,584-point k-mesh for the density of states): 20 s on 16 vCPUs (Intel Xeon)."]}}